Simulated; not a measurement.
{"material": "amorphous HfAl₂O₅", "defect": "Ba in place of Al", "method": "These results are calculated by density functional theory, in the hybrid HSE06 unless a key names another functional. The film is modelled by 6 periodic cells, with no surface, which were chosen from 8 for a low energy and a wide gap. First the learned potential PET-MAD-S 1.6 quenched them from the melt at about 70 K/ps, with springs to keep hot anions from pairing. r²SCAN then aged each by keeping whichever of over 100 local disturbances lowered it, and r²SCAN+rVV10 relaxed it to zero stress. Plain r²SCAN then relaxed its atoms once more. Each site is a random Al atom of a cell. The film only relaxes about the defect, and isn't melted or annealed with it, so an impurity that was there during growth may be bonded otherwise. Our plane-wave PAW DFT code relaxed each charge at fixed volume and spin, first in r²SCAN (500 eV) from distorted starts and from the neighbouring charges' structures, and then in HSE06 (450 eV) from the best of those, at the k-point (¼, ¼, ¼), with Γ too for the band edges. Spin–orbit coupling and zero-point motion are left out. Charged cells have Kumagai and Oba's correction, and vertical levels that of Gake et al., both in our own code, with the film's dielectric constants from perturbation theory in r²SCAN, at Γ in one to three of its cells.", "known_error": "In our tests, mostly on vacancies, H and main-group guests in oxides and nitrides, a site's thermodynamic level in HSE06 moved by 0.05 eV in VASP at the same structures (root mean square), by 0.2 in a cell four times as large, and by 0.2 with 60% more starts, which moved a mean of six sites by 0.1. Most hardly moved, and a few by 1 eV or more. Those starts moved HSE06's vertical levels by 0.4 eV, and formation energies in both HSE06 and r²SCAN by 0.2, apart from two sites in Si₃N₄. Where we compared them, HSE06's gaps of such cells lay from about 1.5 eV under measured ones (SiO₂ and AlN) to about 1 over (Nb₂O₅), so whether a level near an edge is in a real film's gap isn't settled.", "check_against_measurements": "In HSE06, eleven vertical levels in amorphous oxides were 0.9 eV from measured absorption, photoemission and detrapping energies (root mean square), which misses our bar of 0.6, though an absorption also has the attraction that these leave out. The error in a change was 1.2 eV, against 2.1 for predicting none. HSE06's thermodynamic levels in two silicate glasses failed against redox potentials in melts: under 80% of pairs were in order, and changes were worse than predicting none. A melt compensates each charge and these cells don't, and the errors follow the defect's charge, by about 1 eV for each unit.", "definitions": "A level is the Fermi level at which two relaxed charges are equal in energy, whatever barrier lies between them. A vertical level keeps the atoms of its first charge, and has no attraction between electron and hole. Each method's edges are its own highest filled and lowest empty levels of the same cell with nothing added. They can be tail states, and they and the film's own traps can lie on the miscoordinated atoms that a fast quench leaves. U is the level at which a charge gains an electron less that at which it loses one. It is given only at sites where every carrier is on or beside the defect, and the spin on the Ba changes in both steps with no bond between anions made or broken, so its mean needn't be the difference of the mean levels. A carrier counts as spread if under about half of it lies in a sphere of 15 atoms' volume. So small a cell can't hold a shallow, hydrogen-like state. A state with no unpaired electron is spin-restricted. Each method has its own state of each charge, which is the lowest that it found, except that one with a spread carrier has to be 0.7 eV lower to count, and one with a carrier trapped elsewhere 0.5 eV. Charges that weren't tried can be lower, as the film itself can trap further carriers. A bond is any contact within 0.45 Å of the covalent radii's sum that no third atom bridges at over 80°. Formation energies have the Fermi level at the method's own valence edge, and exchange atoms with bcc Ba and fcc Al. They leave out what the glass itself gained, where undoing the defect shows a gain. If the Ba held all the change, its formal valence would be the charge plus 3.", "charges_tried": ["0", "−1"], "sites": 6, "levels": [{"charges": "0/−1", "above_valence_edge_in_hse06_ev": {"mean": 1.25, "standard_deviation": 0.29, "sites": 6}, "below_conduction_edge_in_hse06_ev": {"mean": 4.48, "standard_deviation": 0.38, "sites": 6}, "above_valence_edge_by_site_in_hse06_ev": [0.98, 1.33, 1.74, 1.35, 0.94, 1.13], "above_valence_edge_where_all_carriers_are_on_or_beside_the_defect_in_hse06_ev": {"mean": 1.2, "standard_deviation": 0.18, "sites": 4}, "above_valence_edge_in_r2scan_ev": {"mean": 0.52, "standard_deviation": 0.31, "sites": 6}, "notes_on_hse06": ["At 4 of the 6 sites the spin changes on the atoms beside the Ba, and hardly on the Ba itself.", "At 2 of the 6 sites a carrier lies mainly on the film's atoms beyond the defect's first neighbours at charge 0, in a trap that the film has anyway or that the defect made."]}], "vertical_levels": [{"from_charge": "0", "to_charge": "−1", "above_valence_edge_in_hse06_ev": {"mean": 3.02, "standard_deviation": 0.35, "sites": 4}, "below_conduction_edge_in_hse06_ev": {"mean": 2.71, "standard_deviation": 0.35, "sites": 4}, "above_valence_edge_by_site_in_hse06_ev": [2.83, 3.51, null, 3.04, null, 2.71], "notes_on_hse06": ["At 2 of the 6 sites there is no value, as a carrier lay away from the defect, the orbital nearest the gap wasn't the defect's, the changed state wasn't found on it, or a calculation failed. The mean leaves such sites out."]}, {"from_charge": "−1", "to_charge": "0", "above_valence_edge_in_hse06_ev": {"mean": -0.01, "sites": 1}, "below_conduction_edge_in_hse06_ev": {"mean": 5.54, "sites": 1}, "above_valence_edge_by_site_in_hse06_ev": [null, null, null, -0.01, null, null], "notes_on_hse06": ["At 5 of the 6 sites there is no value, as a carrier lay away from the defect, the orbital nearest the gap wasn't the defect's, the changed state wasn't found on it, or a calculation failed. The mean leaves such sites out.", "At 1 of the 6 sites it lies within the valence band."]}], "states_in_hse06": [{"charge": "0", "sites_by_where_its_carriers_lie": {"on or beside the defect": 4, "some trapped elsewhere in the film": 2}, "sites_where_it_is_the_lowest_of_the_charges_tried_somewhere_in_the_gap": 6, "sites_by_unpaired_electrons": {"1": 6}, "sites_by_element_with_most_spin": {"O": 6}, "the_guests_spin_and_bonds_are_of": "the 4 of these sites with no carrier elsewhere", "spin_on_the_added_Ba_where_the_state_has_unpaired_electrons": {"mean": 0.02, "standard_deviation": 0.02, "sites": 4}, "bonds_of_the_added_Ba": {"O": {"mean_number": 8.2, "mean_length_angstrom": 2.73}}, "formation_energy_in_r2scan_ev": {"mean": 4.12, "standard_deviation": 0.86, "sites": 6}}, {"charge": "−1", "sites_where_it_is_the_lowest_of_the_charges_tried_somewhere_in_the_gap": 6, "sites_by_unpaired_electrons": {"0": 6}, "bonds_of_the_added_Ba": {"O": {"mean_number": 8.3, "mean_length_angstrom": 2.74}}, "formation_energy_in_r2scan_ev": {"mean": 4.64, "standard_deviation": 1.0, "sites": 6}}], "film": {"cells": 6, "atoms_in_a_cell": {"Al": 28, "Hf": 14, "O": 70}, "atoms_of_all_its_cells_by_number_of_bonds_in_r2scan": {"Al": {"4": 67, "5": 84, "6": 17}, "Hf": {"5": 4, "6": 35, "7": 39, "8": 6}, "O": {"2": 12, "3": 315, "4": 93}}, "density_in_r2scan_rvv10_g_per_cm3": 5.79, "static_dielectric_constant_in_r2scan": 13.41, "electronic_dielectric_constant_in_r2scan": 3.41, "gap_in_hse06_ev": 5.73, "gap_in_r2scan_ev": 4.59, "cells_found_to_trap_one_hole_stably_with_nothing_added_in_hse06": "6 of 6", "level_of_that_hole_above_valence_edge_in_hse06_ev": {"mean": 0.83, "standard_deviation": 0.22, "sites": 6}, "cells_found_to_trap_one_electron_stably_with_nothing_added_in_hse06": "6 of 6", "level_of_that_electron_above_valence_edge_in_hse06_ev": {"mean": 5.22, "standard_deviation": 0.3, "sites": 6}}, "run_times": ["a batch of r²SCAN relaxations in our DFT code, 61 runs (112 atoms): 14 to 801 s each on 16 vCPUs (AMD EPYC).", "a batch of r²SCAN single points in our DFT code, 6 runs (112 atoms): 10 to 14 s each on 16 vCPUs (AMD EPYC).", "a batch of HSE06 relaxations in our DFT code, 26 runs (112 atoms): 97 to 2,859 s each on 16 vCPUs (AMD EPYC).", "a batch of HSE06 single points in our DFT code, 12 runs (112 atoms): 27 to 464 s each on 16 vCPUs (AMD EPYC)."]}